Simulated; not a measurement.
{"formula": "Y6SiP2Se3", "space_group": "C2/m", "property": "orbital make-up of the electronic states", "method": {"name": "r²SCAN, with Löwdin's projections of the states", "program": "our DFT code", "known_error": "In our tests on 61 crystals, our DFT code and VASP agreed within 0.05 eV on a centre and 1 point on a share nine times in ten, but another choice of orbitals often changes a share by 10 to 60% of itself, and typically moves a centre by 0.1 eV, or by 0.3 for an early metal's d and 0.7 for a metal's p."}, "notes": ["Our DFT code projects the states on free atoms' orbitals, made orthogonal by Löwdin's method, and our own script averages over energy, so counts and shares are approximate.", "A shell's centre is the mean energy of the middle 80% of its filled states, over all its element's atoms, and its marks are the means around their 10% and 90% points. Its count includes its share of the bonds, so a formally empty shell has one too.", "Energies are from the Fermi level, and states are counted down to −17 eV. A shell may have gaps between its marks, so its centre is a mean and needn't be a level. Weight in a distant band can pull a mark far out, and the centre too.", "Densities of states are of both spins, and are converged to about 5%, except beside narrow peaks and in dips. Those at the Fermi level are averaged over about 0.1 eV, so beside a steep edge they take in its tail.", "The rest of the states lies in shells that aren't named, such as most elements' outer s, or in no orbital, as between the atoms. Most metals' empty p shells aren't projected on, so their neighbours' counts and shares take in part of that weight.", "The d shell of Y is wide enough to take in part of the neighbours' states, so its weight in the filled states and at the Fermi level can be too high.", "These states are calculated without spin–orbit coupling, which would split Se 4p."], "values": {"filled_shells": {"Y 4d": {"electrons_per_atom": 2.0, "centre_eV": null, "lower_mark_eV": null, "upper_mark_eV": -0.7}, "Si 3p": {"electrons_per_atom": 3.3, "centre_eV": -1.88, "lower_mark_eV": -3.4, "upper_mark_eV": -1.2}, "P 3p": {"electrons_per_atom": 4.0, "centre_eV": -3.3, "lower_mark_eV": -4.5, "upper_mark_eV": -2.5}, "Se 4p": {"electrons_per_atom": 4.7, "centre_eV": -4.61, "lower_mark_eV": -5.6, "upper_mark_eV": -3.4}}, "states_at_the_fermi_level_per_eV_per_atom": 0.3, "mean_states_per_eV_per_atom_in_ranges_from_the_fermi_level": {"−1.5 to 0 eV": 0.17, "−0.3 to 0 eV": 0.25, "0 to 0.3 eV": 0.31, "0 to 1.5 eV": 0.43}, "shares_at_the_fermi_level_percent": {"Y 4d": 82, "Se 4p": 6, "P 3p": 3, "Si 3p": 3, "the rest": 5}, "states_at_the_fermi_level_per_eV_per_atom_of_its_element": {"Y 4d": 0.48, "Si 3p": 0.12, "P 3p": 0.062, "Se 4p": 0.07}}, "structure": {"cell": {"a": 17.809, "b": 4.055, "c": 8.187, "beta": 103.97}, "sites": [["Y", "4i", 0.1626, 0, 0.0942], ["Y", "4i", 0.1713, 0, 0.5722], ["Y", "4i", 0.4962, 0, 0.7588], ["Si", "2a", 0, 0, 0], ["P", "4i", 0.3325, 0, 0.6651], ["Se", "2c", 0, 0, 0.5], ["Se", "4i", 0.3324, 0, 0.1678]], "relaxed_in": "r²SCAN", "starting_structure": "a calculated one from the Alexandria database"}, "ground_state": {"method": "r²SCAN", "program": "our DFT code", "energy_above_hull_meV_per_atom": 1, "magnetic_order": "none"}, "notes_on_the_results": {"notes": ["Part of Y 4d lies far down, among the s bands, which pull its lower mark down to −9.2 eV, and can pull its centre too, which comes out at −3.48 eV, so neither is given as a value.", "Within 1.5 eV of the Fermi level the density of states, per eV and atom and averaged over about 0.1 eV, is highest (0.64) at the upper end of that range. Within 1.5 eV of the Fermi level it is lowest (0.091) at −0.90 eV."]}, "run_times": {"this_property": ["Our DFT code, r²SCAN single point with density of states (12 atoms, 405 k-points, 2,601-point k-mesh for the density of states): 84 s on 16 vCPUs (AMD EPYC)."]}}